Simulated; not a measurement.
{"material": "amorphous Ga₆₀Sn₄₀ oxide", "family": "amorphous oxide semiconductors", "design": {"base": "Sn", "second": "Ga", "second_percent": 60, "third": null, "third_percent": 0, "fourth": null, "fourth_percent": 0}, "nominal_atomic_percent": {"Ga": 22.22, "O": 62.96, "Sn": 14.81}, "method": "One cell of this glass, which learned potentials quenched from the melt and DFT then relaxed. One cell's values scatter about the glass's. Springs kept the hot anions from pairing. So fast a quench leaves more disorder than a real glass has, and the composition may really crystallise or unmix. VASP then calculated the cells in r²SCAN+rVV10 at one k-point, without spin. A cell counts as relaxed if no force is over 0.15 eV/Å. A learned potential proposes how the ions follow a strain or a field, and directions in which it slides are pinned. That can leave one cell's modulus a fifth too high. The moduli are Voigt's averages, an upper bound. Neighbours are counted within 1.32 times the cation's usual distance to its three nearest anions, and their means are over the cations. The mean bond length averages each kind of bond's median. The formation energy is from the elements' crystals and molecules, whose runs had their own cutoff and k-meshes, with no correction. The electrons' responses are plain r²SCAN's. ε∞ is from our DFT code, by perturbation theory on a 3×3×3 mesh, with the cells as VASP had relaxed them. The ions' part of κ is VASP's, with Born charges from a finite field at one k-point. The spectrum is VASP's, of independent electrons on a 3×3×3 mesh, with the empty bands raised by HSE06's shift. Tauc's line is fitted where α is 30,000 to 200,000 per cm, and no gap is given where it ends well below the cells' lowest transitions. The index is at 633 nm, from our DFT code's ε∞, with that spectrum's dispersion.", "check_against_measurements": {"summary": "Against measurements on dense films and bulk glasses of oxides and oxynitrides, this method's mean error, and its root-mean-square error in a change, were: density 1% low and 5% (45 cases); Young's modulus 18% low and 21% (29 cases); index 1% high and 3% (34 cases); dielectric constant κ 3% low and 37% (76 cases); Tauc gap 13% low and 23% (31 cases, and 1 with no value). Over amorphous materials of all sorts, they were 1% high and 2% for 50 bond lengths, and 1% high and 13% for 53 coordination numbers. No formation energy or thermal conductivity was compared. Those cases had ε∞ from VASP's finite field at one k-point, so the index and κ with our DFT code's ε∞ haven't been compared with measurements.", "properties": {"density": {"bar": "met", "least_change_taken_as_resolved": "12%"}, "Young's modulus": {"bar": "missed, with an error in a change of 21% (23% among films), against a bar of 11% and 64% for predicting no change", "least_change_taken_as_resolved": "26%"}, "refractive index": {"bar": "missed, with an error in a change of 4.1% among films, against a bar of 3.5% and 19% for predicting no change", "least_change_taken_as_resolved": "7%"}, "dielectric constant κ": {"bar": "missed, with an error in a change of 37% (45% among films), against a bar of 15% and 90% for predicting no change", "least_change_taken_as_resolved": "57%"}, "mean bond length": {"bar": "missed, with an error in a change of 2.7% among films, against a bar of 2% and 22% for predicting no change", "least_change_taken_as_resolved": "4%"}, "mean coordination number": {"bar": "missed, with an error in a change of 13% (15% among films), against a bar of 10% and 69% for predicting no change", "least_change_taken_as_resolved": "17%"}}}, "atoms_in_the_cell": {"Ga": 22, "O": 61, "Sn": 14}, "density_g_per_cm3": 5.899, "youngs_modulus_gpa": 121.478, "mean_coordination": 5.056, "mean_bond_length_angstrom": 1.973, "formation_energy_ev_per_atom": -1.878, "static_dielectric_constant": 13.368, "refractive_index": 2.028, "bulk_modulus_gpa": 114.012, "shear_modulus_gpa": 45.93, "electronic_dielectric_constant": 3.954, "hse06_gap_between_levels_at_gamma_ev": 2.74, "failures": [], "structure_from_the_learned_potential": {"cubic_cell_side_angstrom": 10.57, "positions_angstrom": {"Ga": [[2.593, 9.552, 8.842], [8.354, 4.274, 10.523], [9.928, 9.428, 8.216], [7.31, 9.07, 9.988], [6.498, 9.793, 7.402], [10.481, 2.719, 8.676], [10.008, 4.179, 5.53], [5.878, 2.571, 1.062], [7.61, 6.252, 5.085], [5.608, 4.204, 6.628], [1.278, 6.418, 0.259], [8.216, 9.175, 3.7], [9.47, 6.607, 2.28], [5.197, 4.541, 3.571], [1.837, 1.6, 0.284], [10.275, 5.746, 7.973], [4.775, 0.439, 9.969], [3.198, 2.355, 7.807], [2.728, 8.983, 3.001], [6.931, 2.059, 8.597], [4.959, 5.018, 0.132], [1.473, 0.428, 6.012]], "O": [[6.258, 8.208, 0.601], [8.486, 4.825, 4.222], [3.8, 4.241, 7.262], [8.852, 1.963, 8.262], [9.4, 2.425, 2.686], [7.295, 2.699, 10.429], [2.865, 10.429, 7.204], [8.837, 5.473, 9.065], [0.043, 0.445, 7.151], [4.618, 6.288, 1.501], [0.865, 9.542, 9.349], [1.356, 9.09, 5.44], [4.363, 3.397, 0.451], [3.099, 7.477, 4.069], [1.611, 6.093, 5.982], [7.947, 7.453, 2.648], [2.967, 0.28, 10.428], [6.354, 9.239, 3.554], [2.33, 7.874, 0.219], [6.764, 1.136, 6.856], [2.94, 7.858, 7.579], [9.112, 4.945, 1.589], [8.536, 7.909, 5.087], [6.557, 0.048, 9.226], [6.437, 5.945, 6.564], [6.888, 7.977, 8.543], [0.797, 4.039, 4.113], [0.153, 6.867, 3.707], [9.118, 9.762, 2.122], [5.512, 0.77, 1.14], [8.378, 9.68, 7.187], [1.729, 2.322, 9.067], [10.408, 7.699, 7.646], [0.185, 3.973, 7.316], [6.985, 1.194, 3.561], [4.391, 9.243, 9.274], [9.238, 10.514, 4.603], [5.399, 8.999, 6.226], [1.3, 5.708, 9.09], [5.943, 3.57, 4.987], [8.962, 2.642, 5.42], [10.159, 3.482, 10.39], [4.221, 2.031, 3.278], [4.303, 6.161, 9.335], [2.491, 2.139, 6.078], [9.056, 9.407, 9.903], [4.73, 1.798, 8.661], [1.13, 9.516, 2.4], [6.748, 5.421, 10.43], [9.453, 5.84, 6.237], [6.413, 3.78, 2.382], [4.263, 8.915, 1.962], [1.426, 5.358, 1.783], [10.304, 7.329, 0.764], [1.126, 1.145, 4.258], [6.578, 3.903, 8.114], [3.398, 4.485, 3.916], [1.781, 2.597, 1.906], [0.223, 0.811, 0.848], [5.941, 6.214, 3.996], [3.601, 10.118, 4.246]], "Sn": [[1.914, 5.84, 3.895], [7.695, 2.992, 3.839], [8.753, 0.933, 6.413], [2.5, 2.599, 4.02], [5.24, 0.321, 3.167], [5.926, 7.564, 2.518], [10.507, 7.604, 5.644], [6.983, 6.015, 8.507], [10.3, 0.601, 2.939], [3.485, 8.863, 5.901], [0.127, 3.718, 1.813], [2.814, 5.92, 7.757], [4.288, 7.853, 0.105], [0.031, 9.346, 0.642]]}}, "structure_relaxed_by_dft": {"cubic_cell_side_angstrom": 10.551, "positions_angstrom": {"Ga": [[2.601, 9.533, 8.824], [8.337, 4.261, 10.503], [9.92, 9.418, 8.203], [7.305, 9.063, 9.998], [6.486, 9.729, 7.4], [10.464, 2.697, 8.647], [9.984, 4.175, 5.508], [5.862, 2.559, 1.06], [7.598, 6.244, 5.083], [5.595, 4.203, 6.611], [1.273, 6.404, 0.257], [8.191, 9.168, 3.684], [9.444, 6.595, 2.284], [5.185, 4.536, 3.554], [1.86, 1.617, 0.283], [10.25, 5.732, 7.961], [4.779, 0.433, 9.954], [3.203, 2.344, 7.774], [2.715, 8.972, 2.999], [6.895, 2.044, 8.575], [4.927, 4.991, 0.134], [1.47, 0.439, 5.988]], "O": [[6.248, 8.176, 0.613], [8.476, 4.823, 4.2], [3.784, 4.233, 7.236], [8.816, 1.961, 8.235], [9.378, 2.422, 2.677], [7.28, 2.685, 10.409], [2.879, 10.433, 7.189], [8.809, 5.476, 9.055], [0.047, 0.473, 7.142], [4.591, 6.262, 1.512], [0.872, 9.547, 9.333], [1.357, 9.08, 5.428], [4.317, 3.365, 0.46], [3.112, 7.463, 4.064], [1.613, 6.088, 5.965], [7.915, 7.439, 2.643], [2.977, 0.272, 10.428], [6.326, 9.226, 3.56], [2.328, 7.868, 0.216], [6.727, 1.099, 6.826], [2.93, 7.853, 7.568], [9.092, 4.931, 1.587], [8.517, 7.905, 5.074], [6.56, 0.054, 9.218], [6.41, 5.949, 6.559], [6.886, 7.974, 8.535], [0.791, 4.036, 4.095], [0.154, 6.861, 3.706], [9.077, 9.755, 2.094], [5.519, 0.748, 1.149], [8.375, 9.644, 7.161], [1.742, 2.313, 9.037], [10.413, 7.683, 7.638], [0.189, 3.961, 7.291], [6.973, 1.181, 3.579], [4.405, 9.212, 9.253], [9.234, 10.49, 4.596], [5.393, 8.926, 6.211], [1.304, 5.683, 9.073], [5.945, 3.561, 4.972], [8.94, 2.632, 5.405], [10.151, 3.469, 10.366], [4.222, 2.038, 3.256], [4.298, 6.147, 9.304], [2.504, 2.143, 6.038], [9.05, 9.392, 9.89], [4.739, 1.802, 8.647], [1.1, 9.477, 2.413], [6.718, 5.407, 10.425], [9.42, 5.838, 6.226], [6.409, 3.782, 2.365], [4.25, 8.903, 1.956], [1.427, 5.358, 1.792], [10.281, 7.321, 0.761], [1.13, 1.142, 4.228], [6.569, 3.899, 8.099], [3.391, 4.481, 3.919], [1.797, 2.604, 1.914], [0.244, 0.818, 0.855], [5.917, 6.209, 4.007], [3.589, 10.121, 4.244]], "Sn": [[1.913, 5.835, 3.892], [7.682, 2.987, 3.824], [8.721, 0.926, 6.396], [2.501, 2.599, 4.001], [5.226, 0.322, 3.16], [5.898, 7.55, 2.53], [10.479, 7.606, 5.635], [6.947, 6.008, 8.504], [10.269, 0.601, 2.927], [3.48, 8.854, 5.89], [0.132, 3.711, 1.81], [2.803, 5.911, 7.734], [4.283, 7.831, 0.109], [0.042, 9.335, 0.638]]}}, "run_times": ["r²SCAN response to a field in our DFT code, 4 runs (97 to 100 atoms): 27 to 29 s each on one H100."]}